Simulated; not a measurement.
{"formula": "Al4SiC4", "space_group": "P6_3mc", "property": "Raman spectrum", "method": {"name": "harmonic modes at Γ, from force constants, Born charges and Raman tensors by perturbation theory in r²SCAN, with Placzek's formula for a powder's areas at 532 nm and 300 K, off resonance", "program": "The DFT code, with our own scripts for the modes, their symmetries and their areas", "known_error": "In our tests on 40 insulators, half of 110 measured Raman lines were met within 1.4%, and nine in ten within 7%; the line of largest area was the one that is measured strongest in 8 of 10 crystals (whose spectra we took from memory), and no efficiency was set against a measured one."}, "notes": ["Strongest means of largest area. Widths aren't calculated, and a narrow line may stand taller.", "Only a few kinds of bond are examined in naming a mode's motion, so it may also stretch others.", "Polar modes are given at their transverse frequencies, with only the Raman area that is scattered within about 15 cm⁻¹ of those. Their longitudinal and oblique waves scatter at other frequencies, and are left out of the lines, the total and the shares.", "The remaining notes are on the crystal's structure and ground state.", "The gap in r²SCAN is typically 20 to 30% too narrow, by our tests."], "caution": "Some of these results are doubtful; see the notes after them.", "structure": {"cell": {"a": 3.276, "c": 21.689}, "sites": [["Al", "2a", 0, 0, 0], ["Al", "2b", "1/3", "2/3", 0.0849], ["Al", "2b", "1/3", "2/3", 0.3035], ["Al", "2b", "1/3", "2/3", 0.8956], ["Si", "2a", 0, 0, 0.1858], ["C", "2a", 0, 0, 0.1], ["C", "2a", 0, 0, 0.3488], ["C", "2b", "1/3", "2/3", 0.2132], ["C", "2b", "1/3", "2/3", 0.9836]], "relaxed_in": "r²SCAN", "starting_structure": "a measured one from the Crystallography Open Database"}, "values": {"lines_allowed_by_symmetry": 25, "strongest_line_cm-1": 896, "strongest_line_percent_of_area": 36, "strongest_line_efficiency_1e-9_per_cm_per_sr": 450, "total_efficiency_1e-9_per_cm_per_sr": 1300, "lines": [{"frequency_cm-1": 85, "symmetry": "E2", "area_percent_of_strongest": 5, "kinetic_energy_and_motion": "Al 56%, C 28%, Si 16%"}, {"frequency_cm-1": 103, "symmetry": "E2", "area_percent_of_strongest": "<1", "kinetic_energy_and_motion": "Al 67%, C 21%"}, {"frequency_cm-1": 151, "symmetry": "E1", "area_percent_of_strongest": "<1", "kinetic_energy_and_motion": "Al 74%, C 20%"}, {"frequency_cm-1": 196, "symmetry": "E1", "area_percent_of_strongest": 2, "kinetic_energy_and_motion": "Si 42%, Al 29%, C 29%"}, {"frequency_cm-1": 212, "symmetry": "E2", "area_percent_of_strongest": "<1", "kinetic_energy_and_motion": "Si 38%, Al 34%, C 28%"}, {"frequency_cm-1": 276, "symmetry": "E2", "area_percent_of_strongest": "<1", "kinetic_energy_and_motion": "Al 84%, C 16%"}, {"frequency_cm-1": 282, "symmetry": "E1", "area_percent_of_strongest": 3, "kinetic_energy_and_motion": "Al 75%, C 19%"}, {"frequency_cm-1": 292, "symmetry": "A1", "area_percent_of_strongest": "<1", "kinetic_energy_and_motion": "Al 78%, C 21%"}, {"frequency_cm-1": 292, "symmetry": "E1", "area_percent_of_strongest": 10, "kinetic_energy_and_motion": "Al 88%"}, {"frequency_cm-1": 295, "symmetry": "E2", "area_percent_of_strongest": "<1", "kinetic_energy_and_motion": "Al 83%"}, {"frequency_cm-1": 318, "symmetry": "A1", "area_percent_of_strongest": 1, "kinetic_energy_and_motion": "Al 63%, Si 20%, C 17%"}, {"frequency_cm-1": 409, "symmetry": "A1", "area_percent_of_strongest": 14, "kinetic_energy_and_motion": "Al 61%, Si 25%"}, {"frequency_cm-1": 476, "symmetry": "E1", "area_percent_of_strongest": "<1", "kinetic_energy_and_motion": "C 83%, Al 17%; stretches Al–C"}, {"frequency_cm-1": 476, "symmetry": "E2", "area_percent_of_strongest": "<1", "kinetic_energy_and_motion": "C 83%, Al 17%; stretches Al–C"}, {"frequency_cm-1": 536, "symmetry": "A1", "area_percent_of_strongest": 27, "kinetic_energy_and_motion": "Al 69%, C 23%"}, {"frequency_cm-1": 590, "symmetry": "A1", "area_percent_of_strongest": 1, "kinetic_energy_and_motion": "C 60%, Al 36%; stretches Al–C"}, {"frequency_cm-1": 609, "symmetry": "E2", "area_percent_of_strongest": 9, "kinetic_energy_and_motion": "C 69%, Si 30%; stretches Si–C"}, {"frequency_cm-1": 609, "symmetry": "E1", "area_percent_of_strongest": 12, "kinetic_energy_and_motion": "C 69%, Si 30%; stretches Si–C"}, {"frequency_cm-1": 746, "symmetry": "A1", "area_percent_of_strongest": 3, "kinetic_energy_and_motion": "C 80%, Si 15%; stretches Al–C"}, {"frequency_cm-1": 784, "symmetry": "E2", "area_percent_of_strongest": 3, "kinetic_energy_and_motion": "C 70%, Al 30%; stretches Al–C"}, {"frequency_cm-1": 784, "symmetry": "E1", "area_percent_of_strongest": "<1", "kinetic_energy_and_motion": "C 70%, Al 30%; stretches Al–C"}, {"frequency_cm-1": 805, "symmetry": "E1", "area_percent_of_strongest": "<1", "kinetic_energy_and_motion": "C 71%, Al 29%; stretches Al–C"}, {"frequency_cm-1": 805, "symmetry": "E2", "area_percent_of_strongest": "<1", "kinetic_energy_and_motion": "C 71%, Al 29%; stretches Al–C"}, {"frequency_cm-1": 843, "symmetry": "A1", "area_percent_of_strongest": 79, "kinetic_energy_and_motion": "C 82%, Al 18%; stretches Al–C"}, {"frequency_cm-1": 896, "symmetry": "A1", "area_percent_of_strongest": 100, "kinetic_energy_and_motion": "C 77%; stretches Al–C"}], "optical_modes_by_where_symmetry_allows_them": {"Raman": "9E2", "Raman and infrared": "8A1 + 8E1", "neither Raman nor infrared": "9B1"}, "mean_electronic_permittivity": 7.13}, "ground_state": {"method": "r²SCAN", "program": "dft", "energy_above_hull_meV_per_atom": 51, "magnetic_order": "none"}, "notes_on_the_results": {"notes": ["This crystal's measured lines, matched by symmetry and order, are from Pedesseau et al. (arXiv:1612.05575).", "The line at 843 cm⁻¹ is 79% as strong as the strongest, so the calculation's error could make them change places.", "In the vibration at 896 cm⁻¹, with the largest move of an atom taken as 0.1 Å, the first-order changes of length include −0.02 to +0.14 Å for Si–C (1.86 to 1.98 Å long, and changing most at 1.86) and −0.09 to +0.13 Å for Al–C (1.91 to 2.20 Å long, and changing most at 1.91).", "With a least direct gap of only 2.16 eV in r²SCAN, the Raman strengths are rough, and in our test a gap of 1.2 eV gave ZnO the wrong strongest line. They grow fast as a gap narrows, so any error in the gap shows in them, and a laser of 2.33 eV that is near the real gap, or above it, gives other strengths, by resonance.", "A separate calculation of its harmonic spectrum, by frozen waves, found no imaginary mode at its own wavevectors.", "The remaining notes are on the crystal's structure and ground state.", "Learned potentials relaxed some other structures of this formula and put them higher, and DFT didn't calculate them, so one may still be lower."]}, "run_times": {"this_property": ["r²SCAN DFPT Γ-point phonons, permittivity and Born charges with their ground state (18 atoms, 128 k-points, further k-points of its own for the field's response): 30 s on 16 vCPUs (AMD EPYC).", "r²SCAN DFPT Raman tensors and χ⁽²⁾ with their ground state (18 atoms, 98 k-points, 338-point k-mesh for the density and further k-points of its own for the field's response): 71 s on 16 vCPUs (AMD EPYC).", "Together these used 27 vCPU-minutes."]}}